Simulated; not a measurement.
{"film": "amorphous Ga–Zn oxide (Ga:Zn = 5:1)", "defect": "an oxygen vacancy", "method": "Plane-wave PAW DFT in VASP 6.6.1, with the potentials In_d, Ga_d_GW, Zn, O and H, at 450 eV, in a periodic amorphous cell of about 72 metal atoms, made self-consistent at the one k-point (¼, ¼, ¼). Each run begins with a rough one in PBEsol, which in a charged cell gives a BRMIX warning, as it starts from neutral atoms. Every run is a single point at a structure that r²SCAN relaxed in our DFT code, in a cell that a learned potential had quenched. A defect's structure is a minimum from a search about one site. It needn't be the lowest there, nor its charge the stable one. The cell has one defect for about 100 O, and a uniform background cancels any charge. Its O are matched to the perfect film's by the least movement, which also names any vacant site, and a distance from the defect is from the nearest of that site and its H. r²SCAN and LAK are meta-GGAs, and HSE06 is a screened hybrid. A hyperfine coupling, as ESR or ENDOR sees it, is between the cell's one unpaired electron and a nucleus, with the atoms at rest, scalar relativity and no spin–orbit coupling. It has an isotropic (Fermi contact) part and a dipolar one, and its principal values include both. The core's polarisation is included for O, and left out for the metals. The nuclear g-factors are 5.586 for ¹H, −0.758 for ¹⁷O, 1.231 for ¹¹⁵In, 1.344 for ⁶⁹Ga and 0.350 for ⁶⁷Zn, from PySCF's table. An atom's spin is that within its own sphere, so the atoms' spins add up to less than one, and H's small sphere holds only about 37% of a neutral H atom's. The spread is the share of the atoms over which the spin lies, by the participation ratio of their spins' sizes. The pattern's standard deviation is that in field of all the ESR lines together, resolved splittings included, from the couplings of all the cell's In, Ga and H, taken as those isotopes, over all directions, at a g of 2 and in a much greater field. It isn't one line's width, and where one nucleus gives most of it, ESR may see separate lines. In, Ga and Zn count as bonded to O within 2.65, 2.35 and 2.5 Å, and to H within 2.45, 2.2 and 2.25, and H to O within 1.3.", "film's_making": "The film is modelled by 8 cubic, periodic and stoichiometric cells of 174 atoms, with no surface and no hydrogen of their own. A learned potential cooled each from a melt, at 10 K/ps from 1,900 to 700 K, at no pressure. r²SCAN relaxed the cells to zero pressure, though a cube keeps a shear stress of about 1 GPa, and aged them: it put a vacancy (neutral, and +2) or a proton at each O, or a hydride beside each metal atom, relaxed, undid that and relaxed again, and kept any form that was over 0.04 eV lower with no O–O or metal–metal bond. A wider search can still find lower ones. A sputtered or ALD film isn't made so, and its structure may differ.", "known_errors": "Such a form is almost never the stable one, and many sites have none. Of about 2,100, 99% lay over the mean of the two neighbouring charges in HSE06, and a neutral H atom by 1.7 to 3.2 eV. In eight small radicals in r²SCAN, each element's largest principal values were on average within 3% of those of PySCF with all electrons. In another, whose spin lies in a p orbital of O, r²SCAN's isotropic part there was 50% too large, and HSE06's 4%. At a Zn with spin in its d shell, the core's term that is left out can exceed the isotropic coupling. In six defects' cells in r²SCAN, four k-points moved the largest isotropic coupling by at most 3%, though in three the gap closed, so a larger cell, which wasn't tried, might not hold the electron so. LAK's and HSE06's values are at r²SCAN's structure, and would differ at their own. No second code has repeated a film.", "lab_check": "Against the largest principal values at ten nuclei, of interstitial Zn in ZnSe, H in CaF₂, muonium in MgO and the radicals ZnH, GaO and InO, HSE06's median miss was 5%, with eight within 30%, which passes our bars of 15% and three quarters. r²SCAN's was 5%, and LAK's 6%. But the only Ga and In among them, in GaO and InO, were 46 and 68% too small in HSE06, 30 and 44% in r²SCAN, and 10 and 12% in LAK. We found no measured coupling of a vacancy, or in a film.", "series": "Hyperfine couplings: oxygen vacancies in amorphous Ga–Zn oxide (Ga:Zn = 5:1)", "cell": {"name": "cell 6, site 142", "atoms_with_no_defect": "Ga60 Zn12 O102", "side_Å": 12.78, "film's_density_g/cm³": 5.2}, "charge": "+1", "metals_about_the_vacant_site_in_the_perfect_film": "Ga3", "electrons": "one more than O²⁻, OH⁻, H⁻ and H₂ need", "energy_over_the_mean_of_the_two_neighbouring_charges'_forms_in_HSE06_in_dft,_which_is_positive_if_this_form_is_never_the_stable_one_eV": 1.0, "spin's_spread": {"r²SCAN": 0.046, "LAK": 0.048, "HSE06": 0.042}, "atom_with_the_most_spin_in_its_sphere": {"r²SCAN": "Ga 15", "LAK": "Ga 15", "HSE06": "Ga 15"}, "nuclei,_which_are_any_H_and_the_atoms_with_the_most_spin_or_contact_density": [{"nucleus": "⁶⁹Ga of atom 15", "neighbours": "O at 1.81, 1.87 and 1.93 Å; nearest metal Ga at 2.97 Å", "from_the_defect_Å": 1.5, "in_the_perfect_film": "O at 1.82, 1.87, 1.89 and 1.94 Å; nearest metal Ga at 2.87 Å", "moved_from_there_Å": 0.77, "spin_in_s,_p_and_d": {"r²SCAN": "0.056 0.078 0.016", "LAK": "0.055 0.075 0.015", "HSE06": "0.058 0.083 0.017"}, "isotropic_coupling_MHz": {"r²SCAN": 1052, "LAK": 1051, "HSE06": 1069}, "principal_values_MHz": {"r²SCAN": [995, 1003, 1158], "LAK": [992, 997, 1164], "HSE06": [1010, 1017, 1181]}}, {"nucleus": "⁶⁹Ga of atom 13", "neighbours": "O at 1.79, 1.87 and 1.94 Å; nearest metal Ga at 3.01 Å", "from_the_defect_Å": 1.7, "in_the_perfect_film": "O at 1.80, 1.85, 1.90 and 1.93 Å; nearest metal Ga at 3.19 Å", "moved_from_there_Å": 0.22, "spin_in_s,_p_and_d": {"r²SCAN": "0.041 0.064 0.017", "LAK": "0.039 0.060 0.016", "HSE06": "0.042 0.068 0.018"}, "isotropic_coupling_MHz": {"r²SCAN": 771, "LAK": 751, "HSE06": 762}, "principal_values_MHz": {"r²SCAN": [721, 727, 864], "LAK": [699, 704, 850], "HSE06": [710, 716, 860]}}, {"nucleus": "¹⁷O of atom 162", "neighbours_(and_how_many_O_each_metal_has)": "Ga at 1.79 Å (3 O), Ga at 2.02 Å (5 O), Ga at 2.16 Å (5 O)", "from_the_defect_Å": 3.0, "in_the_perfect_film": "Ga at 1.80 Å (4 O), Ga at 1.97 Å (5 O)", "moved_from_there_Å": 0.12, "spin_in_s,_p_and_d": {"r²SCAN": "0.003 0.074 0.000", "LAK": "0.004 0.078 0.000", "HSE06": "0.003 0.068 0.000"}, "isotropic_coupling_MHz": {"r²SCAN": -27.5, "HSE06": -24.1}, "principal_values_MHz": {"r²SCAN": [-11.8, -13.1, -57.6], "LAK": [-14.9, -16.4, -60.3], "HSE06": [-9.4, -10.7, -52.3]}}, {"nucleus": "¹⁷O of atom 154", "neighbours_(and_how_many_O_each_metal_has)": "Ga at 1.81 Å (3 O), Ga at 1.96 Å (4 O), Zn at 2.11 Å (6 O)", "from_the_defect_Å": 2.78, "in_the_perfect_film": "Ga at 1.82 Å (4 O), Ga at 1.96 Å (4 O), Zn at 2.07 Å (6 O)", "moved_from_there_Å": 0.3, "spin_in_s,_p_and_d": {"r²SCAN": "0.005 0.059 0.000", "LAK": "0.005 0.063 0.000", "HSE06": "0.005 0.055 0.000"}, "isotropic_coupling_MHz": {"r²SCAN": -39.4, "LAK": -42.3, "HSE06": -37.8}, "principal_values_MHz": {"r²SCAN": [-27.1, -27.8, -63.3], "LAK": [-30.0, -30.7, -66.0], "HSE06": [-26.1, -26.8, -60.5]}}, {"nucleus": "⁶⁹Ga of atom 23", "neighbours": "O at 1.82, 1.83, 1.88 and 1.96 Å; nearest metal Zn at 2.86 Å", "from_the_defect_Å": 4.6, "in_the_perfect_film": "O at 1.82, 1.82, 1.95 and 1.96 Å; nearest metal Zn at 2.86 Å", "moved_from_there_Å": 0.22, "spin_in_s,_p_and_d": {"r²SCAN": "0.002 0.003 0.002", "LAK": "0.002 0.004 0.002", "HSE06": "0.002 0.004 0.002"}, "isotropic_coupling_MHz": {"r²SCAN": 31.8, "LAK": 28.4, "HSE06": 29.0}, "principal_values_MHz": {"r²SCAN": [28.3, 29.2, 37.9], "LAK": [24.7, 25.5, 35.0], "HSE06": [25.7, 26.3, 35.1]}}, {"nucleus": "⁶⁹Ga of atom 32", "neighbours": "O at 1.78, 1.86, 1.89 and 1.95 Å; nearest metal Zn at 3.11 Å", "from_the_defect_Å": 4.55, "in_the_perfect_film": "O at 1.80, 1.84, 1.87 and 1.90 Å; nearest metal Zn at 3.06 Å", "moved_from_there_Å": 0.18, "spin_in_s,_p_and_d": {"r²SCAN": "0.001 0.002 0.001", "LAK": "0.001 0.002 0.001", "HSE06": "0.001 0.002 0.001"}, "isotropic_coupling_MHz": {"r²SCAN": 26.9, "LAK": 23.7, "HSE06": 23.6}, "principal_values_MHz": {"r²SCAN": [24.9, 25.1, 30.8], "LAK": [21.5, 21.6, 27.9], "HSE06": [21.7, 21.8, 27.3]}}], "ESR_pattern's_standard_deviation_mT": {"whole": {"r²SCAN": 52.3, "LAK": 51.8, "HSE06": 52.6}, "without_the_nucleus_that_adds_most": {"r²SCAN": 30.9, "LAK": 30.2, "HSE06": 30.6}}, "run_times": ["r²SCAN single point with spin, and hyperfine couplings, in VASP (173 atoms): 1,309 s on 16 vCPUs (AMD EPYC).", "LAK single point with spin, and hyperfine couplings, in VASP (173 atoms): 2,280 s on 16 vCPUs (AMD EPYC).", "HSE06 single point with spin, and hyperfine couplings, in VASP (173 atoms): 5,311 s on 32 vCPUs (AMD EPYC)."]}